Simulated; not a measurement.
{"series": "Exchange of OtBu in M(OtBu)3 with HF, in the gas", "what_changes": "the central atom, M", "about": "These values are gathered from the members' own records, and the series may have further members that aren't given here. A pair of members is compared in the methods that have both. The methods disagree on it if two put it in opposite orders, each by more than any stated margin, and it's otherwise too close to tell if one is within that margin. Signs are counted likewise. A percentage is null where the mean size is within the margin. Agreement between methods doesn't show that they're right.", "quantities": [{"quantity": "the reaction's enthalpy at 298 K, in kJ/mol", "methods_and_checks": ["Single points, in Gaussian bases, on PBE0-D3(BJ) structures, with shared vibrational and spin–orbit terms. CCSD(T) is in a triple-zeta basis, with MP2's correction to quadruple zeta. A member may never have been made. The check that follows covers only the members that are marked as within it. On 30 measured exchange enthalpies (nearly all the mean, per ligand, of replacing all of a centre's halides, methyls or hydrides with HF or water), ωB97M-V is off by a mean of 5 kJ/mol (11%), and passes the marks that were set beforehand."], "members": [{"member": "B(OtBu)3", "ωB97M-V": -18.2, "PBE0-D3(BJ)": -20.0, "r²SCAN-D4": -24.2, "ωB97M(2)": -18.0, "CCSD(T)": -15.8}, {"member": "Al(OtBu)3", "ωB97M-V": -39.7, "PBE0-D3(BJ)": -39.6, "r²SCAN-D4": -43.5, "ωB97M(2)": -40.3, "CCSD(T)": -40.4}, {"member": "Ga(OtBu)3", "ωB97M-V": -19.5, "PBE0-D3(BJ)": -20.3, "r²SCAN-D4": -23.4, "ωB97M(2)": -17.4, "CCSD(T)": -12.2}, {"member": "In(OtBu)3", "ωB97M-V": -22.8, "PBE0-D3(BJ)": -23.1, "r²SCAN-D4": -26.5, "ωB97M(2)": -18.6, "CCSD(T)": -12.2}, {"member": "Bi(OtBu)3", "ωB97M-V": -43.1, "PBE0-D3(BJ)": -41.0, "r²SCAN-D4": -46.7, "ωB97M(2)": -39.1}], "agreement": {"margin": 4.0, "all methods": {"on_each_member's_sign": {"agree": 5, "disagree": 0}, "on_each_pair's_order": {"agree": 6, "disagree": 0, "too_close_to_tell": 4}}, "PBE0-D3(BJ) against ωB97M-V": {"on_each_member's_sign": {"agree": 5, "disagree": 0}, "on_each_pair's_order": {"agree": 6, "disagree": 0, "too_close_to_tell": 4}, "mean_difference": -0.14, "mean_absolute_difference_as_percent_of_the_mean_size": 3.6, "mean_absolute_difference_in_changes_between_members_as_percent_of_their_mean_size": 12.4}, "r²SCAN-D4 against ωB97M-V": {"on_each_member's_sign": {"agree": 5, "disagree": 0}, "on_each_pair's_order": {"agree": 6, "disagree": 0, "too_close_to_tell": 4}, "mean_difference": -4.2, "mean_absolute_difference_as_percent_of_the_mean_size": 14.7, "mean_absolute_difference_in_changes_between_members_as_percent_of_their_mean_size": 7.1}, "ωB97M(2) against ωB97M-V": {"on_each_member's_sign": {"agree": 5, "disagree": 0}, "on_each_pair's_order": {"agree": 6, "disagree": 0, "too_close_to_tell": 4}, "mean_difference": 1.98, "mean_absolute_difference_as_percent_of_the_mean_size": 7.7, "mean_absolute_difference_in_changes_between_members_as_percent_of_their_mean_size": 19.1}, "CCSD(T) against ωB97M-V": {"on_each_member's_sign": {"agree": 4, "disagree": 0}, "on_each_pair's_order": {"agree": 3, "disagree": 0, "too_close_to_tell": 3}, "mean_difference": 4.9, "mean_absolute_difference_as_percent_of_the_mean_size": 21.0, "mean_absolute_difference_in_changes_between_members_as_percent_of_their_mean_size": 57.2}}}, {"quantity": "the saddle point's enthalpy over the separate reactants at 298 K, in kJ/mol", "methods_and_checks": ["Single points, in Gaussian bases, on PBE0-D3(BJ) structures, with shared vibrational and spin–orbit terms. CCSD(T) is in a triple-zeta basis, with MP2's correction to quadruple zeta. A member may never have been made. The check that follows covers only the members that are marked as within it. A check on 9 measured activation energies (of β-hydride elimination from alkyls of B, Al and Ga, and of the decay of SiH4, Si2H6 and GeH4) missed its marks, as only 5 gave a saddle in PBE0. With ωB97M-V added for such saddles, 9 of the same cases give one, and ωB97M-V is off by a mean of 10 kJ/mol (6.3%), and most on Si2H6, whose saddle lies under its products. Its changes between like molecules are 83% off, and too few are clear for a verdict. Any complex of the two reactants isn't calculated here. Where a Lewis acid meets a base such as NH3 or H2O, the barrier from their complex can be higher by 100 kJ/mol or more."], "members": [{"member": "B(OtBu)3", "ωB97M-V": 62.7, "PBE0-D3(BJ)": 64.0, "r²SCAN-D4": 53.9, "ωB97M(2)": 69.9, "CCSD(T)": 73.9}, {"member": "Bi(OtBu)3", "note": "The saddle lies below the separate reactants, which first bind to each other.", "ωB97M-V": -40.9, "PBE0-D3(BJ)": -43.8, "r²SCAN-D4": -53.2, "ωB97M(2)": -36.1}], "agreement": {"margin": 4.0, "all methods": {"on_each_member's_sign": {"agree": 2, "disagree": 0}, "on_each_pair's_order": {"agree": 1, "disagree": 0}}, "PBE0-D3(BJ) against ωB97M-V": {"on_each_member's_sign": {"agree": 2, "disagree": 0}, "on_each_pair's_order": {"agree": 1, "disagree": 0}, "mean_difference": -0.8, "mean_absolute_difference_as_percent_of_the_mean_size": 4.1, "mean_absolute_difference_in_changes_between_members_as_percent_of_their_mean_size": 4.1}, "r²SCAN-D4 against ωB97M-V": {"on_each_member's_sign": {"agree": 2, "disagree": 0}, "on_each_pair's_order": {"agree": 1, "disagree": 0}, "mean_difference": -10.6, "mean_absolute_difference_as_percent_of_the_mean_size": 20.4, "mean_absolute_difference_in_changes_between_members_as_percent_of_their_mean_size": 3.4}, "ωB97M(2) against ωB97M-V": {"on_each_member's_sign": {"agree": 2, "disagree": 0}, "on_each_pair's_order": {"agree": 1, "disagree": 0}, "mean_difference": 6.0, "mean_absolute_difference_as_percent_of_the_mean_size": 11.6, "mean_absolute_difference_in_changes_between_members_as_percent_of_their_mean_size": 2.3}}}]}